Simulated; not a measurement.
{"material": "amorphous Ge₁₈Te₈₂", "family": "infrared chalcogenide glasses", "design": {"base": "Te", "second": "Ge", "second_percent": 18, "third": null, "third_percent": 0, "fourth": null, "fourth_percent": 0}, "nominal_atomic_percent": {"Ge": 18.0, "Te": 82.0}, "method": "One cell of this glass, which learned potentials quenched from the melt and DFT then relaxed. One cell's values scatter about the glass's. The melts were cooled under a load, which was chosen to bring six trial glasses near their measured densities. So fast a quench leaves more disorder than a real glass has, and the composition may really crystallise or unmix. VASP then calculated the cells in r²SCAN+rVV10 at one k-point, without spin. A cell counts as relaxed if no force is over 0.15 eV/Å. A learned potential proposes how the ions follow a strain or a field, and directions in which it slides are pinned. That can leave one cell's modulus a fifth too high. The moduli are Voigt's averages, an upper bound. Neighbours are counted within 0.4 Å of the sum of their covalent radii but not across four-membered rings, and their means are over the atoms. The mean bond length averages each kind of bond's median. The formation energy is from the elements' crystals and molecules, whose runs had their own cutoff and k-meshes, with no correction. The electrons' responses are plain r²SCAN's. The spectrum is of independent electrons on a finer mesh, with the empty bands raised by HSE06's shift. Tauc's line is fitted where α is 100,000 to 400,000 per cm. The index is at 1550 nm, from that spectrum alone. The index leaves out the defects' absorption, below the Tauc gap or under 0.25 eV in r²SCAN. A nearly gapless cell's index can be a fifth from the others'.", "check_against_measurements": {"summary": "Against measurements on chalcogenide films and glasses, this method's mean error, and its root-mean-square error in a change, were: density 3% low and 4% (32 cases, and 1 with no value); Young's modulus 14% low and 20% (32 cases); index 7% high and 11% (18 cases); dielectric constant κ 4% high and 24% (8 cases, and 2 with no value); Tauc gap 22% low and 29% (27 cases). Over amorphous materials of all sorts, they were 1% high and 2% for 50 bond lengths, and 1% high and 13% for 53 coordination numbers. Between like materials the Tauc gap did no better than predicting no change. There were too few cases to judge dielectric constant κ. No formation energy or thermal conductivity was compared.", "properties": {"density": {"bar": "met", "least_change_taken_as_resolved": "10%"}, "Young's modulus": {"bar": "missed, with an error in a change of 20%, against a bar of 13% and 44% for predicting no change", "least_change_taken_as_resolved": "22%"}, "refractive index": {"bar": "missed, with an error in a change of 11%, against a bar of 3.5% and 22% for predicting no change", "least_change_taken_as_resolved": "13%"}, "mean bond length": {"bar": "missed, with an error in a change of 2.7% among films, against a bar of 2% and 22% for predicting no change", "least_change_taken_as_resolved": "4%"}, "mean coordination number": {"bar": "missed, with an error in a change of 13% (15% among films), against a bar of 10% and 69% for predicting no change", "least_change_taken_as_resolved": "17%"}}, "failed": {"Tauc gap, between like materials": "an error in a change of 29%, against a bar of 9% and 24% for predicting no change"}}, "atoms_in_the_cell": {"Ge": 18, "Te": 82}, "density_g_per_cm3": 5.551, "youngs_modulus_gpa": 23.062, "mean_coordination": 2.52, "mean_bond_length_angstrom": 2.743, "formation_energy_ev_per_atom": 0.077, "bulk_modulus_gpa": 16.623, "shear_modulus_gpa": 9.088, "failures": [], "structure_from_the_learned_potential": {"cubic_cell_side_angstrom": 15.161, "positions_angstrom": {"Ge": [[3.473, 10.153, 12.391], [8.465, 3.344, 8.315], [14.414, 13.921, 10.954], [0.21, 9.789, 11.125], [2.525, 13.311, 2.98], [12.324, 12.192, 8.345], [8.814, 14.273, 1.579], [7.698, 14.434, 13.082], [3.882, 6.646, 13.458], [0.403, 10.297, 2.972], [0.208, 4.692, 13.677], [11.809, 9.397, 2.632], [6.926, 4.071, 11.153], [8.992, 9.993, 5.572], [12.145, 6.784, 14.69], [0.785, 0.111, 0.473], [6.064, 9.309, 3.089], [5.695, 6.081, 1.311]], "Te": [[0.162, 14.365, 2.809], [15.073, 6.46, 8.655], [5.04, 8.218, 11.623], [7.977, 14.742, 3.969], [7.197, 2.37, 3.704], [1.363, 13.233, 14.122], [6.352, 11.909, 3.268], [4.999, 11.57, 14.033], [5.011, 4.168, 13.025], [8.64, 6.989, 13.006], [13.675, 11.745, 12.195], [13.403, 4.795, 11.777], [9.397, 2.073, 6.185], [5.833, 2.349, 9.511], [11.746, 5.327, 3.056], [10.066, 8.972, 11.732], [10.939, 4.467, 9.067], [4.261, 7.369, 6.281], [8.073, 7.972, 4.201], [11.809, 2.142, 7.678], [4.435, 14.588, 1.741], [4.361, 4.593, 8.691], [7.749, 6.338, 10.176], [7.817, 0.883, 15.149], [6.182, 5.34, 3.747], [10.123, 5.718, 5.244], [6.159, 8.568, 0.598], [12.761, 14.879, 5.678], [11.726, 1.145, 3.507], [8.458, 0.555, 10.906], [0.966, 4.126, 7.217], [8.125, 11.884, 0.827], [7.138, 5.41, 7.361], [7.264, 10.717, 10.788], [14.566, 6.497, 0.38], [14.054, 1.816, 14.959], [2.5, 11.06, 1.641], [5.285, 14.61, 5.973], [9.038, 2.997, 12.197], [8.465, 12.851, 9.407], [14.191, 4.291, 5.173], [11.474, 14.197, 1.736], [13.62, 10.691, 1.298], [2.345, 11.427, 10.443], [12.506, 9.663, 7.746], [3.632, 8.9, 4.093], [5.182, 13.901, 12.567], [0.736, 7.758, 3.459], [12.633, 7.881, 12.349], [4.522, 14.193, 8.614], [13.197, 7.814, 4.276], [2.243, 0.668, 8.644], [14.658, 13.424, 8.388], [12.409, 6.108, 7.267], [12.157, 0.068, 14.042], [1.652, 1.369, 5.948], [2.952, 1.55, 0.77], [10.325, 8.135, 0.816], [1.352, 15.044, 12.036], [12.449, 0.534, 11.075], [9.791, 9.21, 7.937], [6.485, 9.37, 8.446], [3.069, 4.596, 3.703], [9.345, 12.477, 13.441], [14.516, 2.437, 10.626], [10.779, 11.31, 4.198], [4.4, 2.044, 5.051], [3.161, 5.649, 0.93], [0.551, 8.889, 7.279], [1.718, 6.326, 11.965], [0.714, 3.078, 3.258], [2.788, 12.787, 5.517], [6.712, 11.202, 6.186], [2.406, 3.802, 10.748], [9.916, 3.634, 1.584], [11.404, 4.225, 14.43], [10.566, 13.522, 6.887], [1.361, 9.204, 13.61], [11.127, 12.282, 10.682], [7.125, 4.547, 14.913], [3.172, 9.192, 8.157], [0.186, 11.513, 5.294]]}}, "structure_relaxed_by_dft": {"cubic_cell_side_angstrom": 15.213, "positions_angstrom": {"Ge": [[3.529, 10.132, 12.439], [8.544, 3.489, 8.428], [14.501, 13.964, 11.046], [0.225, 9.894, 11.167], [2.532, 13.331, 2.998], [12.318, 12.349, 8.477], [8.864, 14.358, 1.6], [7.745, 14.376, 13.075], [3.819, 6.551, 13.344], [0.476, 10.255, 2.865], [0.3, 4.484, 13.544], [11.915, 9.438, 2.663], [6.868, 4.034, 11.13], [8.981, 10.049, 5.697], [12.241, 6.698, 14.78], [0.785, 0.157, 0.473], [6.154, 9.392, 3.128], [5.606, 6.153, 1.193]], "Te": [[0.155, 14.342, 2.776], [14.871, 6.507, 8.619], [5.071, 8.184, 11.574], [8.085, 15.092, 3.935], [7.019, 2.63, 3.491], [1.506, 13.4, 14.133], [6.453, 11.989, 3.43], [5.09, 11.525, 14.083], [4.764, 4.034, 12.849], [8.654, 7.167, 13.11], [13.802, 11.835, 12.361], [13.465, 4.744, 11.761], [9.807, 2.443, 6.19], [5.782, 2.389, 9.375], [11.762, 4.81, 3.1], [10.22, 8.987, 11.711], [10.969, 4.748, 9.171], [4.152, 7.304, 6.251], [8.136, 8.054, 4.216], [12.007, 2.365, 8.121], [4.43, 14.74, 1.866], [4.653, 4.863, 8.68], [7.956, 6.352, 10.422], [8.043, 0.855, 15.05], [5.929, 5.37, 3.683], [9.97, 5.086, 5.214], [6.331, 8.64, 0.635], [12.897, 14.958, 5.679], [11.981, 1.089, 3.475], [8.441, 0.473, 10.88], [0.83, 4.104, 7.489], [8.173, 11.887, 1.017], [7.287, 5.563, 7.351], [7.467, 10.729, 10.969], [14.655, 6.107, 0.328], [14.009, 1.782, 15.035], [2.568, 11.119, 1.557], [5.385, 14.769, 5.891], [8.948, 2.89, 12.225], [8.587, 12.818, 9.452], [14.259, 4.154, 5.2], [11.537, 14.126, 1.774], [13.702, 10.697, 1.241], [2.404, 11.49, 10.538], [12.444, 9.812, 7.908], [3.719, 8.86, 4.029], [5.199, 13.896, 12.656], [0.625, 7.676, 3.318], [12.743, 7.76, 12.444], [4.734, 14.302, 8.551], [13.37, 8.173, 4.484], [2.374, 0.627, 8.701], [14.749, 13.42, 8.484], [12.382, 6.187, 7.203], [12.18, 15.116, 14.212], [1.799, 1.372, 6.041], [2.915, 1.647, 0.969], [10.461, 8.078, 0.914], [1.38, 15.181, 12.04], [12.382, 0.322, 11.169], [9.764, 9.227, 8.063], [6.318, 9.579, 8.692], [2.946, 4.712, 3.891], [9.276, 12.335, 13.558], [14.209, 2.349, 10.346], [10.841, 11.297, 4.292], [4.483, 2.296, 5.295], [3.054, 5.982, 0.721], [0.482, 8.866, 7.062], [1.629, 6.367, 11.875], [0.789, 2.914, 3.363], [2.757, 12.785, 5.55], [6.721, 11.322, 6.308], [2.452, 3.92, 10.548], [9.56, 4.04, 1.429], [11.279, 4.239, 14.43], [10.635, 13.676, 6.889], [1.376, 9.147, 13.607], [11.161, 12.399, 10.866], [6.999, 4.608, 14.792], [2.99, 9.089, 8.149], [0.253, 11.477, 5.238]]}}, "run_times": ["melt and quench on a learned NEP in LAMMPS, and an anneal on PET-MAD-S 1.6, 6 runs (100 atoms): 797 to 1,268 s each on 4 vCPUs (AMD EPYC).", "r²SCAN+rVV10 relaxation in VASP, 6 runs (100 atoms): 1,145 to 1,983 s each on 16 vCPUs (AMD EPYC, Intel Xeon).", "a step, with no result, 4 runs: 60 to 135 s each on 16 vCPUs (AMD EPYC, Intel Xeon).", "r²SCAN+rVV10 elastic constants in VASP, 6 runs (100 atoms): 953 to 1,528 s each on 16 vCPUs (AMD EPYC, Intel Xeon).", "HSE06 levels in VASP, 4 runs (100 atoms): 175 to 320 s each on 16 vCPUs (AMD EPYC, Intel Xeon).", "r²SCAN optical spectrum in VASP, 4 runs (100 atoms): 408 to 884 s each on 16 vCPUs (AMD EPYC, Intel Xeon)."]}